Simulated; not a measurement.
{"formula": "VRuSb", "space_group": "F-43m", "property": "point defect", "of": {"defect": "As on Sb's site"}, "method": {"name": "r²SCAN supercell at one k-point, searched from several starting structures in PBEsol, corrected for its size, and set against HSE06's band edges", "program": "VASP 6.6.1, with our DFT code for the band edges and the permittivity, and pydefect 0.10.1 for the correction"}, "notes": ["An electron that might trap itself beside it wasn't sought. Only the nearest neighbours are listed, so longer bonds may be left out."], "caution": "The crystal's structure or ground state is in some doubt; see the notes after the results.", "values": {"host_band_gap_eV": 1.16, "stable_charges": [0], "transition_levels": [], "formation_energy_with_fermi_level_at_valence_band_top_eV": {"0": 0.33}, "formation_energy_with_fermi_level_in_mid_gap_eV": 0.33, "growth_for_these_energies": {"favours_the_defect": "most", "chemical_potentials_from_elements_at_0_K_eV": {"As": -0.89, "Sb": -0.3}, "in_equilibrium_with": ["the phases into which the crystal would decompose, in its place", "solid RuSb₂ from the Materials Project", "solid V₂Ru from OQMD", "solid V₄As₃ from the Materials Project", "solid V₅Ru₃ from Alexandria"]}}, "structure": {"cell": {"a": 6.007}, "sites": [["V", "4a", 0, 0, 0], ["Ru", "4c", 0.25, 0.25, 0.25], ["Sb", "4b", 0.5, 0.5, 0.5]], "relaxed_in": "r²SCAN", "starting_structure": "a calculated one from the Materials Project"}, "ground_state": {"method": "r²SCAN", "program": "our DFT code", "energy_above_hull_meV_per_atom": 14, "magnetic_order": "none"}, "notes_on_the_results": {"notes": ["Charges from +2 to −2 were calculated, in a supercell of 48 atoms whose images lie 10.4 Å apart. There, at one mean-value k-point, away from Γ, VASP relaxed 15 defect structures with PBEsol, and then, with r²SCAN, the best at each charge that the defect held. A relaxation stops, often at its first step in the second functional, once it is predicted to gain under 4 meV more in the first or 8 meV in the second, and that gain is counted. One that runs out of steps may have up to 50 meV left. The size correction (after Kumagai and Oba) uses a static permittivity of 49.", "Aligned by the mean electrostatic potential, HSE06's valence-band top lies 0.28 eV below r²SCAN's, and its conduction-band bottom 0.45 eV above r²SCAN's, whose gap is 0.44 eV with the supercell's settings. These values leave out spin–orbit coupling, which narrows the ground state's gap by 0.03 eV. Unless it is said below, a deep level stays put while those edges move, so its depth changes by that edge's shift.", "The defect is neutral at every Fermi level, with no level in the gap.", "At a charge of 0, it has 4 Ru at 2.50 Å and 6 V at 2.95 Å, where Sb had 4 Ru at 2.60 Å and 6 V at 3.00 Å.", "These energies put the crystal 14 meV per atom above its competing phases of other formulas, which is within the functional's error, so it is taken as level with them, which narrows the chemical potentials' range or fixes them.", "The remaining notes are on the crystal's structure and ground state.", "In r²SCAN, a gap as narrow as this crystal's is often half the real one, or less."], "on_the_method": {"known_error": "This sort of defect wasn't checked systematically, but donors' levels deeper than 0.1 eV were 0.4 eV from measured ones on average, and anion vacancies' 0.6 eV; formation energies were 0.5 eV off for Schottky and Frenkel pairs, nearly all in halides, and a like calculation of neutral oxygen vacancies was 0.8 eV off."}}, "run_times": {"this_property": ["Our DFT code, r²SCAN single point (3 atoms, 6×6×6 k-mesh): 3 s on 4 vCPUs (AMD EPYC).", "Our DFT code, HSE06 single point with band energies (3 atoms, 7×7×7 k-mesh, bands at 7 k-points): 32 s on 16 vCPUs (AMD EPYC).", "Our DFT code, r²SCAN single point with band energies (3 atoms, 7×7×7 k-mesh, bands at 4 k-points): 3 s on 4 vCPUs (AMD EPYC).", "Our DFT code, r²SCAN DFPT Γ-point phonons, permittivity and Born charges with their ground state (3 atoms, 432 k-points, further k-points of its own for the field's response): 19 s on 4 vCPUs (AMD EPYC).", "pydefect, finite-size charge corrections, 12 runs: 2 to 3 s each on 4 vCPUs (AMD EPYC), summing to 25 s.", "Its runs, timed or not, include those on the perfect crystal, and any on an element, but not those behind its hull of competing phases."]}}